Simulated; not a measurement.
{"step": "RhF6* + BH2* → RhF5* + BH2F*", "face": "Rh(111)", "about": "Part of a network of reactions for the thermal atomic layer deposition of Rh on itself. The slab was cut from the crystal at rev-vdW-DF2's lattice (a = 3.811 Å), and is 6.6 Å thick, with its lowest 50% of atoms held. In rev-vdW-DF2's tests of this slab with Cl, CO and an adatom, a finer k-mesh than the energies' moved an energy of adsorption by up to 0.01 eV (0.6%), a wider cell (where the site was the same) by 0.04 eV (2.1%), and more held layers by 0.06 eV (3.0%), where the percentages are of those energies' mean size. The clean slab has no moment in rev-vdW-DF2, but r²SCAN+rVV10 has a magnetic state that is 3 meV an atom lower, which isn't used.", "method": "Plane-wave PAW DFT in our DFT code. rev-vdW-DF2 made the structures and vibrations, from starts that learned potentials proposed, and r²SCAN+rVV10, optB88-vdW and RPBE are single points on those structures. optB88-vdW is close kin to rev-vdW-DF2, so their agreement shows little, and RPBE has no dispersion, so it binds large fragments too weakly. A star marks what is adsorbed. Each fragment is alone in its cell on a clean face, where a film that grows is crowded and rough. Energies are electronic, with no zero-point energy unless they say so. The slab is Rh64, with its lowest 32 atoms held, in a cell of 1.01 nm² by 25 Å, with a dipole correction. Its k-mesh is 2×2 shifted for structures and 3×3 shifted for energies, which are extrapolated from a Gaussian smearing of 0.2 eV. Each energy had a search for lower electronic states. rev-vdW-DF2's also tested for a magnet, and the other methods have spin only where it found one. Wavenumbers are with the slab held still, so by the reduced mass the stretch of a bond to one of its atoms is too low, by up to about half where that atom is much the lighter. Reactants and products are each at their lowest found, and apart, from runs that aren't among those timed here. For a metal complex that any cycle doses, a whole silane, H2, O2, O3 and N2O, that is only among the forms in which it lands from the gas. Atoms count as bonded within 1.22 times the sum of their covalent radii plus 0.1 Å, and hollows of different stacking aren't told apart.", "search": "The learned potential PET-MAD began 18 scans and 40 guesses with the bonds half made, and refined the lowest, which it also tried at 24 other places. Another learned potential climbed from 32 copies of the lowest tops. DFT tried 4 of the lowest paths, and a lower one may exist. Moves between sites and conformers are taken to be faster than the step. One calculator jumped between all these structures, which is the likely cause of any warning on its trajectory's energy.", "known_errors": ["Against 15 barriers of small molecules on Ru, Rh, Ir and NiAl, derived from measurements (three are those of functionals that match molecular beams, one of them RPBE), the mean absolute error was 0.41 eV (46% of the mean size) in rev-vdW-DF2, 0.50 (55%) in r²SCAN+rVV10, 0.35 (39%) in optB88-vdW and 0.16 (18%) in RPBE. On average rev-vdW-DF2 put the 7 from the gas 0.56 eV (77%) too low, the 5 splittings on the surface 0.29 eV (31%) too low and the 3 recombinations 0.28 eV (22%) too high. In rev-vdW-DF2, 29 differences between them of over 0.2 eV (0.87 on average) were 58% off, and 86% had the right sign. So rev-vdW-DF2 missed our pass mark (0.2 eV and 25%, with differences under 50% off and 85% right in sign). RPBE met it. Trends between faces are barely tested. No measured case had a halogen, a precursor or a large ligand, or was on Mo or a silicide.", "In all 26 whole reactions that were checked against tabulated enthalpies (of metal halides, carbonyls and RuO₄), all four methods put the way from the gaseous precursor to the film too far uphill, by a mean 1.6 to 1.9 eV a molecule (47% to 57% of the mean size). Their spread doesn't show this error, and how it's shared among the steps is unknown.", "A random 162 steps were searched again on PET-MAD alone, about three times as hard and from another seed. In rev-vdW-DF2 its top was over 0.1 eV lower (about 14% of a typical barrier) in 24, and that much higher in 11. Only 10 of the lower ones were converged saddles that lead to the products, and those were at most 0.5 eV lower.", "As a test of the program alone, VASP made r²SCAN+rVV10 single points on the same structures for 1099 steps of smaller fragments without spin. Its barriers differed from our DFT code's by a mean 0.004 eV (0.6% of their mean size), and by at most 0.03."], "outcome": "The top is a saddle that was converged on DFT's forces, with a negative curvature along its mode. DFT relaxations from its two sides gave the structures before and after it. Those could stop at 0.05 eV/Å, so either may be a shelf and no true minimum.", "top_above_the_reactants_eV": {"rev-vdW-DF2": 0.38, "r²SCAN+rVV10": 0.42, "optB88-vdW": 0.34, "RPBE": 0.45, "range": "0.11 eV, 28% of their mean size (0.08 eV without RPBE)"}, "reaction_energy_eV": {"rev-vdW-DF2": -0.56, "r²SCAN+rVV10": -0.57, "optB88-vdW": -0.69, "RPBE": -0.58, "range": "0.13 eV, 22% of their mean size (0.13 eV without RPBE)", "signs": "agree"}, "rates": {"about": "By transition-state theory, at kT/h over the highest in free energy of the top and the two sides, with no tunnelling, diffusion or count of equivalent paths. Where two fragments meet, a constant is per site, and is to be multiplied by both coverages. The adsorbate's atoms vibrate harmonically on a rigid slab, with imaginary modes and those under 50 cm⁻¹ raised to that, which understates the entropy of what is loosely bound.", "°C": [200, 300, 400], "forward": {"rev-vdW-DF2_zero_point_change_to_the_top_eV": 0.01, "rev-vdW-DF2_prefactor_over_the_top_at_300_°C_per_s": "6.7e+12", "log10_rate_constant_per_s": {"rev-vdW-DF2": [8.6, 9.4, 9.9], "r²SCAN+rVV10": [8.2, 9.0, 9.6], "optB88-vdW": [9.0, 9.7, 10.2], "RPBE": [7.9, 8.8, 9.4], "range": [1.1, 0.9, 0.8], "range_without_RPBE": [0.8, 0.7, 0.6]}}, "backward": {"rev-vdW-DF2_zero_point_change_to_the_top_eV": -0.06, "rev-vdW-DF2_prefactor_over_the_top_at_300_°C_per_s": "9.3e+09", "log10_rate_constant_per_s": {"rev-vdW-DF2": [0.7, 2.3, 3.4], "r²SCAN+rVV10": [0.1, 1.8, 3.0], "optB88-vdW": [-0.3, 1.4, 2.7], "RPBE": [-0.3, 1.5, 2.7], "range": [1.0, 0.9, 0.7], "range_without_RPBE": [1.0, 0.9, 0.7]}}}, "in_rev-vdW-DF2": {"apart": {"RhF6*": "F to 1 Rh (×3)", "BH2*": "B to 3 Rh; H to 1 Rh", "RhF5*": "Rh to 2 Rh; F to 1 Rh (×4)", "BH2F*": "no bond to the slab"}, "along_the_path": {"before": {"eV_against_the_top_on_the_structures_mesh": -0.4, "parting_Rh1–F7_Å": 2.01, "forming_F7–B8_Å": 3.17, "bonded": "F to 1 Rh (×3); B to 3 Rh; H to 1 Rh"}, "top": {"eV_against_the_top_on_the_structures_mesh": 0.0, "parting_Rh1–F7_Å": 2.07, "forming_F7–B8_Å": 1.99, "bonded": "F to 1 Rh (×3); B to 2 Rh; H to 1 Rh"}, "after": {"eV_against_the_top_on_the_structures_mesh": -3.18, "parting_Rh1–F7_Å": 4.4, "forming_F7–B8_Å": 1.3, "bonded": "Rh to 3 Rh; F to 1 Rh (×4); B to 3 Rh; H to 3 Rh (×2)"}}, "at_the_top": {"bonds_to_the_slab_Å": {"F2–Rh(s)": [2.07], "F6–Rh(s)": [2.06], "F7–Rh(s)": [2.14], "B8–Rh(s)": [2.08, 2.1], "H9–Rh(s)": [1.68]}, "own_bonds_Å": {"Rh1–F2": 2.02, "Rh1–F3": 1.87, "Rh1–F4": 1.86, "Rh1–F5": 1.87, "Rh1–F6": 2.02, "Rh1–F7": 2.07, "B8–H9": 1.4, "B8–H10": 1.2}, "bader_charge_e": -1.04, "bader_charges_e": {"Rh1": 1.85, "F2": -0.59, "F3": -0.48, "F4": -0.47, "F5": -0.48, "F6": -0.59, "F7": -0.64, "B8": 1.06}, "work_function_eV": {"clean": 5.43, "with_it": 7.49}, "d_band_centre_of_the_bonded_atoms_when_clean_eV": -1.77, "moment_of_the_cell_μB": 0.93, "largest_move_of_a_slab_atom_Å": 0.11, "wavenumbers_cm-1": "268i 38 42 52 92 97 100 172 177 185 194 196 240 270 316 320 329 362 412 427 459 507 569 605 606 630 762 1176 1736 2561", "structure_Å": "Rh1 0.00 0.00 3.30; F2 -0.05 1.64 2.11; F3 -1.35 0.74 4.34; F4 1.37 0.80 4.27; F5 0.04 -1.58 4.29; F6 1.41 -0.79 2.09; F7 -1.47 -0.86 2.12; B8 -3.18 -1.78 1.68; H9 -2.60 -3.04 1.79; H10 -3.68 -1.56 2.74; Rh(s) 0.06 1.65 0.04; Rh(s) 1.44 -0.72 0.03; Rh(s) -1.28 -0.70 -0.01; Rh(s) -3.98 -0.70 0.09; Rh(s) -2.62 -3.06 0.11"}}, "notes": ["RhF6* is taken as it lands from the gas, with no full bond from its Rh to the slab. A form with one may be much lower, and may be the one in which it lands on another face.", "Past the top further bonds part, to give RhF5* + BF* + 2 H*, so the path doesn't end at the equation's products, and any backward rate follows only from detailed balance."], "doubts": ["Some of these results are doubtful; see the notes after them."], "notes_on_the_results": {"doubts": ["RhF6* has a moment, but r²SCAN+rVV10 would make the whole slab a magnet. So that method ran without spin, and its energy includes rev-vdW-DF2's change with spin, of -0.07 eV.", "The top has a moment, but r²SCAN+rVV10 would make the whole slab a magnet. So that method ran without spin, and its energy includes rev-vdW-DF2's change with spin, of -0.05 eV."]}, "run_times": ["a search for a fragment's poses with the learned potential PET-MAD (71 atoms): 843 s on 16 vCPUs (AMD EPYC).", "a search for a step's saddles with the learned potential PET-MAD (74 atoms): 1,614 s on 16 vCPUs (AMD EPYC).", "rev-vdW-DF2 search for a saddle and its ends in our DFT code, with the learned potential PET-MAD choosing the steps, 2 runs (74 atoms): 5,221 to 8,021 s each on 16 vCPUs (Intel Xeon).", "rev-vdW-DF2 relaxation of a slab in our DFT code (64 atoms): 27 s on 16 vCPUs (AMD EPYC).", "rev-vdW-DF2 single point on a slab in our DFT code, with a search for lower electronic states, 4 runs (64 to 74 atoms): 18 to 686 s each on 16 vCPUs (AMD EPYC, Intel Xeon).", "r²SCAN+rVV10 single point on a slab in our DFT code, with a search for lower electronic states, 2 runs (64 to 74 atoms): 101 to 170 s each on 16 vCPUs (AMD EPYC).", "optB88-vdW single point on a slab in our DFT code, with a search for lower electronic states, 2 runs (64 to 74 atoms): 40 to 877 s each on 16 vCPUs (AMD EPYC, Intel Xeon).", "RPBE single point on a slab in our DFT code, with a search for lower electronic states, 2 runs (64 to 74 atoms): 29 to 283 s each on 16 vCPUs (AMD EPYC).", "searches for saddles and their ends with a learned potential, and not DFT (74 atoms): 19 s on one shared H100.", "rev-vdW-DF2 force constants of an adsorbate by finite differences in our DFT code, 2 runs (74 atoms): 702 to 1,325 s each on 16 vCPUs (AMD EPYC)."]}